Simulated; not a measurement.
{"formula": "BaAu2SiSe4", "space_group": "I222", "property": "Raman spectrum", "method": {"name": "harmonic modes at Γ, from force constants by displacements in r²SCAN+rVV10, and Born charges and Raman tensors by perturbation theory in r²SCAN, with Placzek's formula for a powder's areas at 532 nm and 300 K, off resonance", "program": "The DFT code, with our own scripts for the modes, their symmetries and their areas", "known_error": "In our tests on 40 insulators, half of 110 measured Raman lines were met within 1.4%, and nine in ten within 7%; the line of largest area was the one that is measured strongest in 8 of 10 crystals (whose spectra we took from memory), and no efficiency was set against a measured one."}, "notes": ["Strongest means of largest area. Widths aren't calculated, and a narrow line may stand taller.", "Only a few kinds of bond are examined in naming a mode's motion, so it may also stretch others.", "Stability away from Γ wasn't calculated.", "The values leave out spin–orbit coupling."], "caution": "Some of these results are doubtful; see the notes after them.", "values": {"lines_allowed_by_symmetry": 21, "strongest_line_cm-1": 190, "strongest_line_percent_of_area": 42, "strongest_line_efficiency_1e-9_per_cm_per_sr": 3100, "total_efficiency_1e-9_per_cm_per_sr": 7200, "lines": [{"frequency_cm-1": 28, "symmetry": "B3", "area_percent_of_strongest": null, "kinetic_energy_and_motion": "Ba 50%, Se 30%, Au 19%"}, {"frequency_cm-1": 29, "symmetry": "B2", "area_percent_of_strongest": null, "kinetic_energy_and_motion": "Ba 49%, Se 26%, Au 25%"}, {"frequency_cm-1": 47, "symmetry": "B3", "area_percent_of_strongest": null, "kinetic_energy_and_motion": "Au 85%"}, {"frequency_cm-1": 57, "symmetry": "B1", "area_percent_of_strongest": 8, "kinetic_energy_and_motion": "Au 51%, Ba 32%, Se 16%"}, {"frequency_cm-1": 65, "symmetry": "B2", "area_percent_of_strongest": 14, "kinetic_energy_and_motion": "Au 78%, Se 20%"}, {"frequency_cm-1": 82, "symmetry": "A", "area_percent_of_strongest": 19, "kinetic_energy_and_motion": "Au 100%"}, {"frequency_cm-1": 82, "symmetry": "B2", "area_percent_of_strongest": "<1", "kinetic_energy_and_motion": "Se 55%, Ba 17%, Au 17%"}, {"frequency_cm-1": 104, "symmetry": "B1", "area_percent_of_strongest": "<1", "kinetic_energy_and_motion": "Se 45%, Ba 44%"}, {"frequency_cm-1": 104, "symmetry": "B3", "area_percent_of_strongest": "<1", "kinetic_energy_and_motion": "Se 76%, Ba 21%"}, {"frequency_cm-1": 111, "symmetry": "B2", "area_percent_of_strongest": "<1", "kinetic_energy_and_motion": "Se 80%, Ba 17%"}, {"frequency_cm-1": 122, "symmetry": "A", "area_percent_of_strongest": 5, "kinetic_energy_and_motion": "Se 100%"}, {"frequency_cm-1": 140, "symmetry": "B3", "area_percent_of_strongest": 9, "kinetic_energy_and_motion": "Se 74%"}, {"frequency_cm-1": 152, "symmetry": "B1", "area_percent_of_strongest": "<1", "kinetic_energy_and_motion": "Se 87%"}, {"frequency_cm-1": 187, "symmetry": "B1", "area_percent_of_strongest": 15, "kinetic_energy_and_motion": "Se 100%; stretches Au–Se"}, {"frequency_cm-1": 190, "symmetry": "A", "area_percent_of_strongest": 100, "kinetic_energy_and_motion": "Se 100%; stretches Au–Se"}, {"frequency_cm-1": 213, "symmetry": "A", "area_percent_of_strongest": 49, "kinetic_energy_and_motion": "Se 100%"}, {"frequency_cm-1": 219, "symmetry": "B3", "area_percent_of_strongest": 5, "kinetic_energy_and_motion": "Se 64%, Au 36%; stretches Au–Se"}, {"frequency_cm-1": 227, "symmetry": "B2", "area_percent_of_strongest": 3, "kinetic_energy_and_motion": "Se 66%, Au 33%; stretches Au–Se"}, {"frequency_cm-1": 382, "symmetry": "B3", "area_percent_of_strongest": 4, "kinetic_energy_and_motion": "Si 82%, Se 17%; stretches Si–Se"}, {"frequency_cm-1": 403, "symmetry": "B1", "area_percent_of_strongest": 1, "kinetic_energy_and_motion": "Si 84%, Se 16%; stretches Si–Se"}, {"frequency_cm-1": 414, "symmetry": "B2", "area_percent_of_strongest": 2, "kinetic_energy_and_motion": "Si 83%, Se 17%; stretches Si–Se"}], "optical_modes_by_where_symmetry_allows_them": {"Raman": "4A", "Raman and infrared": "5B1 + 6B2 + 6B3"}, "mean_electronic_permittivity": 6.83}, "structure": {"cell": {"a": 6.599, "b": 7.921, "c": 8.252}, "sites": [["Ba", "2a", 0, 0, 0], ["Au", "4j", 0, 0.5, 0.1762], ["Si", "2c", 0, 0, 0.5], ["Se", "8k", 0.1929, 0.1739, 0.6605]], "relaxed_in": "r²SCAN+rVV10", "starting_structure": "a calculated one, made by putting other elements into a structure from the Materials Project or the Crystallography Open Database and relaxing it with the learned potential PET-OMat"}, "ground_state": {"method": "r²SCAN+rVV10", "program": "dft", "energy_above_hull_meV_per_atom": 26, "magnetic_order": "none"}, "notes_on_the_results": {"notes": ["Its lines under 50 cm⁻¹ aren't counted among the strongest, in the shares or in the efficiencies. They lie close to the laser's own line, and their areas go nearly as the inverse square of an unsure frequency. As calculated, and in percent of the strongest line above 50 cm⁻¹, those areas are 63 at 28, 23 at 29 and 137 at 47 cm⁻¹.", "In the vibration at 190 cm⁻¹, with the largest move of an atom taken as 0.1 Å, the first-order changes of length include +0.02 Å for Si–Se (2.30 Å long) and +0.09 Å for Au–Se (2.45 Å long).", "With a least direct gap of only 1.14 eV in r²SCAN+rVV10, the Raman strengths are rough, and in our test a gap of 1.2 eV gave ZnO the wrong strongest line. They grow fast as a gap narrows, so any error in the gap shows in them, and a laser of 2.33 eV that is near the real gap, or above it, gives other strengths, by resonance.", "Polar modes are given at their transverse frequencies, with only the Raman area that is scattered within about 15 cm⁻¹ of those. Their longitudinal and oblique waves scatter at other frequencies, up to 421 cm⁻¹, and are left out of the lines, the total and the shares.", "The remaining notes are on the crystal's structure and ground state.", "At its size, the gap in r²SCAN+rVV10 is typically 20 to 40% too narrow, by our tests, and can be under half the real one."]}, "run_times": {"this_property": ["r²SCAN+rVV10 finite-difference Γ-point phonons with their ground state (8 atoms, 96 k-points): 2.3 min on 4 vCPUs (Intel Xeon 6975P-C).", "r²SCAN+rVV10 finite-difference Γ-point phonons with their ground state (8 atoms, 384 k-points): 2.2 min on 16 vCPUs (AMD EPYC).", "r²SCAN DFPT permittivity and Born charges with their ground state (8 atoms, 96 k-points, further k-points of its own for the field's response): 1.8 min on 4 vCPUs (Intel Xeon 6975P-C).", "r²SCAN DFPT Raman tensors and χ⁽²⁾ with their ground state (8 atoms, 4×4×4 k-mesh, 7×7×7 k-mesh for the density and further k-points of its own for the field's response): 2.4 min on 16 vCPUs (AMD EPYC).", "Together these used 89 vCPU-minutes."]}}